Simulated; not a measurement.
{"series": "Wet etching by HF, with 1 further water molecule: Si(OH)₃ bound to a bridging C", "what_changes": "the group that leaves", "about": "These values are gathered from the members' own records, and the series may have further members that aren't given here. A pair of members is compared in the methods that have both. The methods disagree on it if two put it in opposite orders, each by more than any stated margin, and it's otherwise too close to tell if one is within that margin. Signs are counted likewise. A percentage is null where the mean size is within the margin. Agreement between methods doesn't show that they're right.", "quantities": [{"quantity": "the free-energy barrier at 25 °C, in kJ/mol, as the largest rise from the separate reactants, their complex or an intermediate", "methods_and_checks": ["Each cluster is a free molecule, whose name gives the bond that breaks after a dash, or as atoms 1 and 2 of its SMILES, and one step's rate isn't a film's etch rate. The functionals' values are def2-TZVPD single points by PySCF 2.15.1, in SMD water unless another continuum is named, on B3LYP-D4's structures, which a learned potential proposed, and with B3LYP-D4's vibrations. Any CCSD(T) is Psi4 1.11's DLPNO, with MP2's correction to the basis limit and ωB97M-V's solvation. The separate reactants are the cluster alone, and the etchant with its waters, each at 1 mol/L but for water, which is pure. Every method's barrier is along the path whose top is the lowest found by ωB97M-V, though it may start from a minimum beside that path, and every method's highest free energy is on that same path, which needn't be the lowest by the other methods. These calculations missed their check against measurements. ωB97M-V's barriers are 13 kJ/mol (17%) off on average for molecules in water, and order 49 of 53 clearly different pairs rightly, but its differences are about as far off as the measured ones are large. Against films' etch rates it's 27 kJ/mol (30%) off for Si, Ge and their compounds, and 44 (54%) too low for metals' oxides. It orders only 24 of 35 clear pairs of films rightly, and wrongly makes nitride faster than silica in dilute HF, and Ge slower than Si in H₂O₂."], "members": [{"member": "Si(OH)₃–CH₃", "note": "Associative.", "ωB97M-V": 163.1, "PBE0-D3(BJ)": 170.8, "r²SCAN-D4": 163.0, "LC-ωPBE-D3(BJ)": 168.7, "CCSD(T)": 175.4, "ωB97M-V in C-PCM": 198.8}, {"member": "Si(OH)₃–CH₂SiH₃", "note": "Dissociative.", "ωB97M-V": 164.6, "PBE0-D3(BJ)": 157.5, "r²SCAN-D4": 144.1, "LC-ωPBE-D3(BJ)": 164.7, "CCSD(T)": 175.3, "ωB97M-V in C-PCM": 167.0}], "agreement": {"margin": 4.0, "all methods": {"on_each_member's_sign": {"agree": 2, "disagree": 0}, "on_each_pair's_order": {"agree": 0, "disagree": 0, "too_close_to_tell": 1}}, "PBE0-D3(BJ) against ωB97M-V": {"on_each_member's_sign": {"agree": 2, "disagree": 0}, "on_each_pair's_order": {"agree": 0, "disagree": 0, "too_close_to_tell": 1}, "mean_difference": 0.3, "mean_absolute_difference_as_percent_of_the_mean_size": 4.5, "mean_absolute_difference_in_changes_between_members_as_percent_of_their_mean_size": null}, "r²SCAN-D4 against ωB97M-V": {"on_each_member's_sign": {"agree": 2, "disagree": 0}, "on_each_pair's_order": {"agree": 0, "disagree": 0, "too_close_to_tell": 1}, "mean_difference": -10.3, "mean_absolute_difference_as_percent_of_the_mean_size": 6.3, "mean_absolute_difference_in_changes_between_members_as_percent_of_their_mean_size": null}, "LC-ωPBE-D3(BJ) against ωB97M-V": {"on_each_member's_sign": {"agree": 2, "disagree": 0}, "on_each_pair's_order": {"agree": 0, "disagree": 0, "too_close_to_tell": 1}, "mean_difference": 2.85, "mean_absolute_difference_as_percent_of_the_mean_size": 1.7, "mean_absolute_difference_in_changes_between_members_as_percent_of_their_mean_size": null}, "CCSD(T) against ωB97M-V": {"on_each_member's_sign": {"agree": 2, "disagree": 0}, "on_each_pair's_order": {"agree": 0, "disagree": 0, "too_close_to_tell": 1}, "mean_difference": 11.5, "mean_absolute_difference_as_percent_of_the_mean_size": 7.0, "mean_absolute_difference_in_changes_between_members_as_percent_of_their_mean_size": null}, "ωB97M-V in C-PCM against ωB97M-V": {"on_each_member's_sign": {"agree": 2, "disagree": 0}, "on_each_pair's_order": {"agree": 0, "disagree": 0, "too_close_to_tell": 1}, "mean_difference": 19.1, "mean_absolute_difference_as_percent_of_the_mean_size": 11.6, "mean_absolute_difference_in_changes_between_members_as_percent_of_their_mean_size": null}}}, {"quantity": "the path's highest free energy above the separate reactants at 25 °C, in kJ/mol", "methods_and_checks": ["Each cluster is a free molecule, whose name gives the bond that breaks after a dash, or as atoms 1 and 2 of its SMILES, and one step's rate isn't a film's etch rate. The functionals' values are def2-TZVPD single points by PySCF 2.15.1, in SMD water unless another continuum is named, on B3LYP-D4's structures, which a learned potential proposed, and with B3LYP-D4's vibrations. Any CCSD(T) is Psi4 1.11's DLPNO, with MP2's correction to the basis limit and ωB97M-V's solvation. The separate reactants are the cluster alone, and the etchant with its waters, each at 1 mol/L but for water, which is pure. Every method's barrier is along the path whose top is the lowest found by ωB97M-V, though it may start from a minimum beside that path, and every method's highest free energy is on that same path, which needn't be the lowest by the other methods. These calculations missed their check against measurements. ωB97M-V's barriers are 13 kJ/mol (17%) off on average for molecules in water, and order 49 of 53 clearly different pairs rightly, but its differences are about as far off as the measured ones are large. Against films' etch rates it's 27 kJ/mol (30%) off for Si, Ge and their compounds, and 44 (54%) too low for metals' oxides. It orders only 24 of 35 clear pairs of films rightly, and wrongly makes nitride faster than silica in dilute HF, and Ge slower than Si in H₂O₂."], "members": [{"member": "Si(OH)₃–CH₃", "ωB97M-V": 163.1, "PBE0-D3(BJ)": 170.8, "r²SCAN-D4": 163.0, "LC-ωPBE-D3(BJ)": 168.7, "CCSD(T)": 175.4, "ωB97M-V in C-PCM": 198.8}, {"member": "Si(OH)₃–CH₂SiH₃", "ωB97M-V": 164.6, "PBE0-D3(BJ)": 157.5, "r²SCAN-D4": 144.1, "LC-ωPBE-D3(BJ)": 164.7, "CCSD(T)": 175.3, "ωB97M-V in C-PCM": 167.0}], "agreement": {"margin": 4.0, "all methods": {"on_each_member's_sign": {"agree": 2, "disagree": 0}, "on_each_pair's_order": {"agree": 0, "disagree": 0, "too_close_to_tell": 1}}, "PBE0-D3(BJ) against ωB97M-V": {"on_each_member's_sign": {"agree": 2, "disagree": 0}, "on_each_pair's_order": {"agree": 0, "disagree": 0, "too_close_to_tell": 1}, "mean_difference": 0.3, "mean_absolute_difference_as_percent_of_the_mean_size": 4.5, "mean_absolute_difference_in_changes_between_members_as_percent_of_their_mean_size": null}, "r²SCAN-D4 against ωB97M-V": {"on_each_member's_sign": {"agree": 2, "disagree": 0}, "on_each_pair's_order": {"agree": 0, "disagree": 0, "too_close_to_tell": 1}, "mean_difference": -10.3, "mean_absolute_difference_as_percent_of_the_mean_size": 6.3, "mean_absolute_difference_in_changes_between_members_as_percent_of_their_mean_size": null}, "LC-ωPBE-D3(BJ) against ωB97M-V": {"on_each_member's_sign": {"agree": 2, "disagree": 0}, "on_each_pair's_order": {"agree": 0, "disagree": 0, "too_close_to_tell": 1}, "mean_difference": 2.85, "mean_absolute_difference_as_percent_of_the_mean_size": 1.7, "mean_absolute_difference_in_changes_between_members_as_percent_of_their_mean_size": null}, "CCSD(T) against ωB97M-V": {"on_each_member's_sign": {"agree": 2, "disagree": 0}, "on_each_pair's_order": {"agree": 0, "disagree": 0, "too_close_to_tell": 1}, "mean_difference": 11.5, "mean_absolute_difference_as_percent_of_the_mean_size": 7.0, "mean_absolute_difference_in_changes_between_members_as_percent_of_their_mean_size": null}, "ωB97M-V in C-PCM against ωB97M-V": {"on_each_member's_sign": {"agree": 2, "disagree": 0}, "on_each_pair's_order": {"agree": 0, "disagree": 0, "too_close_to_tell": 1}, "mean_difference": 19.1, "mean_absolute_difference_as_percent_of_the_mean_size": 11.6, "mean_absolute_difference_in_changes_between_members_as_percent_of_their_mean_size": null}}}, {"quantity": "the free energy of the whole reaction with the neutral reagent, between separate molecules with no explicit water at 25 °C, in kJ/mol", "methods_and_checks": ["Each cluster is a free molecule, whose name gives the bond that breaks after a dash, or as atoms 1 and 2 of its SMILES, and one step's rate isn't a film's etch rate. The functionals' values are def2-TZVPD single points by PySCF 2.15.1, in SMD water unless another continuum is named, on B3LYP-D4's structures, which a learned potential proposed, and with B3LYP-D4's vibrations. Any CCSD(T) is Psi4 1.11's DLPNO, with MP2's correction to the basis limit and ωB97M-V's solvation. The separate reactants are the cluster alone, and the etchant with its waters, each at 1 mol/L but for water, which is pure.", "Against eight measured equilibria, ωB97M-V's net reactions are 28 kJ/mol (109%) too favourable for the four in which HF replaces a borate's OH, and 6 (47%) off on average for the rest.", "Against the NBS tables (Wagman et al., J. Phys. Chem. Ref. Data 11, Suppl. 2, 1982), ωB97M-V in SMD hydrates a lone HF 14 kJ/mol (43%) too weakly, and a water 4 kJ/mol (16%) too strongly, which by itself makes the side with HF too high."], "members": [{"member": "Si(OH)₃–CH₃", "ωB97M-V": -133.4, "PBE0-D3(BJ)": -126.5, "r²SCAN-D4": -139.9, "LC-ωPBE-D3(BJ)": -127.5, "CCSD(T)": -135.2, "ωB97M-V in C-PCM": -139.3}, {"member": "Si(OH)₃–CH₂SiH₃", "ωB97M-V": -129.9, "PBE0-D3(BJ)": -123.0, "r²SCAN-D4": -136.6, "LC-ωPBE-D3(BJ)": -122.5, "CCSD(T)": -131.2, "ωB97M-V in C-PCM": -133.5}], "agreement": {"margin": 4.0, "all methods": {"on_each_member's_sign": {"agree": 2, "disagree": 0}, "on_each_pair's_order": {"agree": 0, "disagree": 0, "too_close_to_tell": 1}}, "PBE0-D3(BJ) against ωB97M-V": {"on_each_member's_sign": {"agree": 2, "disagree": 0}, "on_each_pair's_order": {"agree": 0, "disagree": 0, "too_close_to_tell": 1}, "mean_difference": 6.9, "mean_absolute_difference_as_percent_of_the_mean_size": 5.2, "mean_absolute_difference_in_changes_between_members_as_percent_of_their_mean_size": null}, "r²SCAN-D4 against ωB97M-V": {"on_each_member's_sign": {"agree": 2, "disagree": 0}, "on_each_pair's_order": {"agree": 0, "disagree": 0, "too_close_to_tell": 1}, "mean_difference": -6.6, "mean_absolute_difference_as_percent_of_the_mean_size": 5.0, "mean_absolute_difference_in_changes_between_members_as_percent_of_their_mean_size": null}, "LC-ωPBE-D3(BJ) against ωB97M-V": {"on_each_member's_sign": {"agree": 2, "disagree": 0}, "on_each_pair's_order": {"agree": 0, "disagree": 0, "too_close_to_tell": 1}, "mean_difference": 6.65, "mean_absolute_difference_as_percent_of_the_mean_size": 5.1, "mean_absolute_difference_in_changes_between_members_as_percent_of_their_mean_size": null}, "CCSD(T) against ωB97M-V": {"on_each_member's_sign": {"agree": 2, "disagree": 0}, "on_each_pair's_order": {"agree": 0, "disagree": 0, "too_close_to_tell": 1}, "mean_difference": -1.55, "mean_absolute_difference_as_percent_of_the_mean_size": 1.2, "mean_absolute_difference_in_changes_between_members_as_percent_of_their_mean_size": null}, "ωB97M-V in C-PCM against ωB97M-V": {"on_each_member's_sign": {"agree": 2, "disagree": 0}, "on_each_pair's_order": {"agree": 0, "disagree": 0, "too_close_to_tell": 1}, "mean_difference": -4.75, "mean_absolute_difference_as_percent_of_the_mean_size": 3.6, "mean_absolute_difference_in_changes_between_members_as_percent_of_their_mean_size": null}}}]}